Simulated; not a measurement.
{"material": "amorphous SiO₂/largely crystalline HfO₂ with an oxide layer of 50% Ba and 50% Mg", "family": "dipole layers between amorphous silica and largely crystalline hafnia", "design": {"dopant": "Ba", "codopant": "Mg", "share": 50}, "added_cations_1e14_per_cm2": {"Ba": 3.63, "Mg": 3.63}, "method": "Learned potentials made this structure. NEP89 quenched the two films, and PET-MAD relaxed them, and then, with every mass set to 25 u, melted the middle of the stack at 5000 K, held it at 3200 K for 4.5 ps, cooled it to 1400 K in 9 ps and then to 100 K, and relaxed it. r²SCAN at 500 eV (PAW, Γ point, dipole correction) then relaxed it for up to 12 steps, towards 0.12 eV/Å. Atoms tagged 0 stayed where the potentials put them, and those tagged 2 moved as one body. The undoped stacks' and crystalline oxides' values were calculated beforehand in the DFT code, with the same PAW files. A threshold shift is the vacuum step of a blank, which is the same stack with a layer of HfO₂, less this stack's.", "check_against_measurements": "This method missed its check: for six elements, differences between mean shifts were 0.32 V off, where 0.25 was allowed and predicting no change gives 0.44. That supports a large change's direction, and not its size. The other quantities are unchecked. No measured shift was compared for Ba.", "limits": "There is no silicon channel, gate metal or fixed charge, and the layer was put at the interface by hand. The potentials have no explicit long-range electrostatics. PET-MAD's energies favour large dipoles more than r²SCAN's do, so it probably exaggerates differences between layers. The slab's free faces can set its gap. The melt's height is fixed by an assumed volume for each oxide, which the added thickness mostly repeats.", "note": "This is one small glass. Its step scatters from glass to glass by 0.6 to 1.2 V, depending on the layer, so only the mean of many is a prediction. A state's shares are as the DFT code divides it among the atoms, and another division would give other shares.", "zero_of_the_shifts": "The blank only adds HfO₂ to HfO₂, which should shift nothing, yet its vacuum step lies 0.26 ± 0.05 V from that of the stack with no layer, for an unknown cause. So the zero of these shifts is unsure by about that much, and those from the blank were mostly more negative than the measured ones.", "threshold_shift_of_all_cells_V": {"mean": -0.983, "standard_error": 0.074, "cells": 128, "mean_from_the_stack_with_no_layer": -0.718}, "r2SCAN": {"vacuum_step_hafnia_less_silica_eV": -0.044, "slab_gap_eV": 3.985, "highest_filled_state_shares": {"O": 0.95, "Si": 0.03, "Hf": 0.0, "Mg": 0.01, "Ba": 0.01}, "lowest_empty_state_shares": {"O": 0.71, "Si": 0.23, "Hf": 0.01, "Mg": 0.03, "Ba": 0.02}, "threshold_shift_V": -1.582, "largest_force_left_eV_per_angstrom": 0.075, "dopants": {"Ba": {"effective_coordination_number": 5.39, "oxygen_bond_angstrom": 2.671, "share_of_its_oxygens_on_Si": 0.53, "share_of_its_oxygens_on_Hf": 0.68}, "Mg": {"effective_coordination_number": 4.27, "oxygen_bond_angstrom": 1.999, "share_of_its_oxygens_on_Si": 0.62, "share_of_its_oxygens_on_Hf": 0.44}}, "Si_O_Si_bridges": 41, "oxygens_on_one_Si": 14, "O_O_bonds": 0}, "structure_from_the_learned_potentials": {"cell_angstrom": [10.5, 10.5, 29.0], "elements": "O Si O O O O O O O O O O O Si Si Si O O Si Si O O O O Si Si O Si Si O Si O Si O O O O Si O Si Si O O O Si O O O O O Si O O O O O O O Si O Si O Si O O Si Si Si Si O O O O Hf O O O Hf O O O Hf O O Hf O O Hf Hf O O Hf O O O O Hf O O O O Hf Hf O Hf O Hf Hf O Hf O O O Hf O O Hf O O Hf O O O Hf Hf O Hf O O O O Hf Hf O O Hf O O O O O Hf O O Mg Mg O Ba O Mg O O O Ba O O Mg Ba Ba O", "tags": "1001100011101111001100100000111001101100011111010110100111100001110011001211212221112211222111111221212222212112122211212211211122122112211122211111111111111111", "positions_angstrom": [[5.271, 8.8, 13.875], [8.002, 7.991, 6.072], [7.133, 3.147, 7.443], [7.911, 6.555, 9.53], [0.906, 4.861, 10.332], [8.863, 3.274, 5.536], [6.727, 7.056, 5.686], [1.797, 2.548, 8.522], [0.892, 3.704, 12.821], [3.596, 10.362, 19.179], [2.272, 7.046, 10.581], [3.029, 1.208, 6.608], [7.931, 6.672, 12.864], [5.565, 8.476, 15.434], [0.138, 3.828, 11.396], [3.239, 7.893, 11.536], [7.755, 9.486, 5.411], [6.931, 1.698, 5.186], [4.773, 5.279, 11.579], [1.723, 9.986, 12.903], [6.109, 5.636, 7.818], [7.339, 0.576, 7.547], [0.23, 2.407, 10.615], [2.779, 5.827, 8.424], [5.842, 5.8, 6.231], [6.678, 1.872, 8.314], [9.803, 2.257, 7.991], [6.895, 0.259, 5.988], [4.939, 9.216, 9.504], [2.416, 8.423, 12.783], [8.861, 6.258, 14.163], [10.271, 7.116, 8.204], [10.006, 3.238, 6.673], [1.011, 9.907, 14.311], [4.464, 6.864, 11.984], [5.298, 10.439, 5.99], [6.033, 5.39, 10.472], [7.025, 0.662, 10.883], [10.113, 4.796, 7.119], [2.876, 5.554, 6.824], [8.895, 7.682, 8.862], [7.05, 1.971, 9.867], [9.098, 4.168, 11.618], [6.247, 10.02, 9.985], [9.955, 10.063, 10.58], [2.401, 5.099, 14.552], [8.03, 8.326, 7.657], [5.513, 4.77, 12.876], [1.516, 6.285, 6.239], [4.29, 8.829, 16.408], [0.943, 4.546, 14.233], [4.183, 9.732, 8.156], [6.283, 0.944, 12.254], [0.881, 2.665, 6.024], [4.234, 6.1, 6.101], [9.354, 8.633, 10.053], [8.598, 0.3, 11.123], [2.921, 0.484, 12.685], [2.312, 5.556, 9.972], [3.01, 3.944, 6.631], [10.464, 6.344, 6.78], [6.355, 4.455, 5.416], [4.367, 0.51, 7.194], [0.363, 3.691, 15.511], [0.199, 0.265, 9.298], [6.291, 6.368, 9.196], [2.219, 2.569, 6.942], [7.271, 3.165, 5.831], [0.411, 1.868, 9.122], [5.438, 7.694, 9.215], [9.401, 7.14, 5.774], [5.075, 1.674, 8.096], [7.292, 4.633, 19.636], [9.172, 10.106, 23.386], [0.305, 8.836, 16.724], [0.712, 10.346, 19.34], [5.671, 8.643, 21.992], [9.055, 5.83, 19.64], [2.172, 0.866, 21.806], [2.172, 3.391, 21.994], [7.422, 0.9, 23.761], [7.573, 6.126, 16.622], [5.896, 7.164, 18.106], [8.807, 7.179, 18.106], [7.421, 7.524, 22.282], [3.92, 6.15, 23.753], [5.554, 2.085, 18.035], [5.978, 0.682, 16.564], [2.172, 10.108, 23.387], [3.923, 8.958, 23.813], [9.17, 0.86, 21.803], [5.428, 0.968, 19.704], [7.402, 1.804, 19.946], [2.255, 7.782, 18.363], [5.941, 9.898, 18.536], [3.894, 5.059, 19.195], [7.483, 3.168, 18.043], [3.922, 0.9, 23.757], [2.172, 8.641, 21.995], [7.412, 7.234, 20.256], [5.672, 6.117, 21.8], [2.055, 5.956, 19.352], [3.921, 2.275, 22.286], [9.171, 3.386, 21.997], [5.672, 4.86, 23.382], [7.418, 3.71, 23.812], [3.92, 7.526, 22.284], [0.357, 3.763, 17.545], [7.42, 8.958, 23.809], [4.134, 8.565, 18.472], [3.896, 2.174, 20.217], [0.423, 3.707, 23.812], [0.307, 4.766, 19.478], [5.672, 10.109, 23.386], [9.173, 8.637, 21.994], [0.419, 6.148, 23.762], [9.385, 0.969, 19.66], [1.72, 5.284, 17.476], [9.175, 6.11, 21.801], [2.134, 1.312, 19.547], [2.166, 6.114, 21.803], [3.922, 3.71, 23.812], [8.734, 7.382, 15.313], [0.041, 8.625, 18.556], [0.421, 7.521, 22.287], [8.811, 9.761, 18.81], [5.635, 5.911, 19.695], [8.903, 4.713, 17.621], [0.422, 8.957, 23.813], [7.421, 6.151, 23.753], [9.392, 2.263, 18.141], [2.171, 4.858, 23.385], [7.42, 2.273, 22.287], [0.284, 7.228, 20.082], [5.087, 1.302, 14.987], [0.422, 2.272, 22.286], [5.671, 3.392, 21.991], [5.949, 6.886, 15.409], [8.081, 5.035, 14.923], [4.178, 7.46, 20.167], [5.674, 0.866, 21.805], [9.172, 4.858, 23.386], [0.419, 0.898, 23.757], [0.435, 2.158, 20.273], [4.72, 0.235, 13.313], [5.975, 6.846, 13.436], [1.875, 2.442, 17.938], [1.963, 7.604, 15.374], [7.547, 1.788, 16.342], [7.345, 8.491, 18.725], [3.906, 9.121, 10.729], [0.521, 9.926, 11.75], [6.376, 4.518, 17.019], [9.318, 10.092, 15.338], [3.509, 4.725, 10.757], [6.796, 9.397, 15.995], [7.979, 5.581, 11.296], [7.115, 2.905, 13.869], [3.795, 3.951, 16.52], [10.426, 5.864, 13.911]]}, "structure_after_r2SCAN": {"cell_angstrom": [10.5, 10.5, 29.0], "elements": "O Si O O O O O O O O O O O Si Si Si O O Si Si O O O O Si Si O Si Si O Si O Si O O O O Si O Si Si O O O Si O O O O O Si O O O O O O O Si O Si O Si O O Si Si Si Si O O O O Hf O O O Hf O O O Hf O O Hf O O Hf Hf O O Hf O O O O Hf O O O O Hf Hf O Hf O Hf Hf O Hf O O O Hf O O Hf O O Hf O O O Hf Hf O Hf O O O O Hf Hf O O Hf O O O O O Hf O O Mg Mg O Ba O Mg O O O Ba O O Mg Ba Ba O", "tags": "1001100011101111001100100000111001101100011111010110100111100001110011001211212221112211222111111221212222212112122211212211211122122112211122211111111111111111", "positions_angstrom": [[5.159, 9.041, 13.883], [8.002, 7.991, 6.072], [7.133, 3.147, 7.443], [7.889, 6.575, 9.529], [0.859, 4.948, 10.31], [8.863, 3.274, 5.536], [6.727, 7.056, 5.686], [1.797, 2.548, 8.522], [0.765, 3.889, 12.846], [3.332, 10.745, 19.184], [2.222, 7.142, 10.549], [3.029, 1.208, 6.608], [7.777, 6.863, 12.846], [5.364, 8.744, 15.464], [0.07, 3.94, 11.385], [3.152, 8.0, 11.541], [7.755, 9.486, 5.411], [6.931, 1.698, 5.186], [4.706, 5.404, 11.609], [1.649, 10.082, 12.904], [6.109, 5.636, 7.818], [7.339, 0.576, 7.547], [0.215, 2.502, 10.626], [2.779, 5.827, 8.424], [5.842, 5.8, 6.231], [6.678, 1.872, 8.314], [9.803, 2.257, 7.991], [6.895, 0.259, 5.988], [4.916, 9.248, 9.525], [2.343, 8.52, 12.799], [8.692, 6.483, 14.167], [10.271, 7.116, 8.204], [10.006, 3.238, 6.673], [0.893, 10.054, 14.289], [4.397, 6.994, 11.979], [5.298, 10.439, 5.99], [5.962, 5.47, 10.49], [6.988, 0.721, 10.912], [10.113, 4.796, 7.119], [2.876, 5.554, 6.824], [8.895, 7.682, 8.862], [7.039, 2.0, 9.863], [9.021, 4.264, 11.543], [6.206, 10.067, 10.024], [9.91, 10.089, 10.576], [2.226, 5.367, 14.56], [8.03, 8.326, 7.657], [5.434, 4.927, 12.918], [1.516, 6.285, 6.239], [4.063, 9.11, 16.397], [0.78, 4.791, 14.237], [4.183, 9.732, 8.156], [6.264, 1.057, 12.279], [0.881, 2.665, 6.024], [4.234, 6.1, 6.101], [9.338, 8.654, 10.038], [8.554, 0.315, 11.125], [2.833, 0.593, 12.665], [2.272, 5.634, 9.976], [3.01, 3.944, 6.631], [10.464, 6.344, 6.78], [6.355, 4.455, 5.416], [4.367, 0.51, 7.194], [0.169, 3.998, 15.537], [0.169, 0.318, 9.323], [6.27, 6.397, 9.192], [2.219, 2.569, 6.942], [7.271, 3.165, 5.831], [0.401, 1.915, 9.15], [5.431, 7.734, 9.215], [9.401, 7.14, 5.774], [5.075, 1.674, 8.096], [7.03, 5.031, 19.64], [8.905, 10.511, 23.421], [0.016, 9.222, 16.738], [0.446, 10.735, 19.359], [5.405, 9.048, 22.028], [8.796, 6.221, 19.686], [1.905, 1.27, 21.841], [1.906, 3.796, 22.029], [7.156, 1.305, 23.797], [7.368, 6.431, 16.638], [5.636, 7.506, 18.128], [8.549, 7.536, 18.116], [7.154, 7.929, 22.318], [3.654, 6.555, 23.789], [5.327, 2.408, 18.028], [5.813, 0.962, 16.614], [1.906, 10.513, 23.422], [3.656, 9.363, 23.849], [8.903, 1.265, 21.838], [5.156, 1.339, 19.733], [7.134, 2.198, 19.974], [1.993, 8.162, 18.376], [5.675, 10.25, 18.571], [3.623, 5.46, 19.259], [7.248, 3.512, 18.09], [3.656, 1.305, 23.792], [1.906, 9.046, 22.03], [7.151, 7.627, 20.282], [5.406, 6.522, 21.836], [1.782, 6.356, 19.388], [3.655, 2.68, 22.322], [8.905, 3.791, 22.033], [5.405, 5.264, 23.418], [7.152, 4.115, 23.848], [3.654, 7.931, 22.319], [0.112, 4.128, 17.586], [7.154, 9.363, 23.844], [3.877, 8.941, 18.484], [3.644, 2.556, 20.243], [0.157, 4.112, 23.848], [0.054, 5.16, 19.509], [5.406, 10.514, 23.421], [8.907, 9.042, 22.03], [0.153, 6.553, 23.798], [9.126, 1.341, 19.712], [1.471, 5.66, 17.502], [8.909, 6.515, 21.837], [1.872, 1.687, 19.598], [1.9, 6.519, 21.839], [3.656, 4.114, 23.847], [8.57, 7.64, 15.283], [-0.235, 9.025, 18.576], [0.155, 7.926, 22.323], [8.538, 10.136, 18.864], [5.377, 6.312, 19.746], [8.671, 5.065, 17.644], [0.156, 9.362, 23.849], [7.155, 6.556, 23.789], [9.148, 2.649, 18.208], [1.905, 5.263, 23.421], [7.154, 2.678, 22.323], [0.017, 7.629, 20.11], [4.98, 1.512, 14.98], [0.156, 2.677, 22.322], [5.405, 3.797, 22.027], [5.742, 7.152, 15.437], [7.888, 5.295, 14.939], [3.93, 7.878, 20.193], [5.408, 1.271, 21.84], [8.905, 5.262, 23.421], [0.153, 1.303, 23.793], [0.174, 2.544, 20.312], [4.629, 0.431, 13.318], [5.842, 7.073, 13.473], [1.623, 2.812, 17.98], [1.701, 7.835, 15.5], [7.375, 2.059, 16.389], [7.087, 8.848, 18.716], [3.84, 9.2, 10.71], [0.477, 9.953, 11.733], [6.165, 4.817, 16.995], [9.113, 10.321, 15.183], [3.445, 4.821, 10.804], [6.596, 9.639, 16.077], [7.884, 5.683, 11.355], [6.958, 3.109, 13.967], [3.569, 4.262, 16.634], [10.242, 6.076, 13.864]]}, "run_times": ["melt and quench of 2 cells with the learned potential PET-MAD, 64 runs (160 atoms): 2,010 to 4,848 s each on 4 vCPUs (AMD EPYC, Intel Xeon).", "r²SCAN relaxation, 128 runs (160 atoms): 110 to 1,041 s each on 16 vCPUs (AMD EPYC, Intel Xeon).", "HSE06 single point, 4 runs (160 atoms): 398 to 559 s each on 16 vCPUs (AMD EPYC)."]}